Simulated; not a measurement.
{"formula": "Sc3PdGe3", "space_group": "C2/m", "property": "electric field gradients and quadrupole couplings", "method": {"name": "r²SCAN", "program": "our DFT code", "known_error": "In our tests on 74 crystals, 83 quadrupole couplings of various elements lay typically 10% from the measured ones, and within 25% four times in five, though small ones can be far off."}, "notes": ["The gradients are for atoms at rest. Vzz is the tensor's principal value of largest size. A coupling is the size of eQVzz/h, for the isotope's tabulated quadrupole moment Q (Stone, IAEA, INDC(NDS)-0833, 2021). A site's number counts its element's sites in the structure's order.", "The gradient at Pd is what is left of large parts that cancel. In our repeats of gradients over 0.3 × 10²¹ V/m² that passed our other checks, our DFT code's and VASP's sizes differed by over a quarter at 3 of 36 sites of Pd and 12 of 55 of Pt."], "caution": "Some of these results are doubtful; see the notes after them.", "structure": {"cell": {"a": 10.199, "b": 4.09, "c": 13.136, "beta": 109.54}, "sites": [["Sc", "4i", 0.024, 0, 0.3768], ["Sc", "4i", 0.1001, 0, 0.9225], ["Sc", "4i", 0.2343, 0, 0.225], ["Pd", "4i", 0.2639, 0, 0.5996], ["Ge", "4i", 0.3731, 0, 0.9246], ["Ge", "4i", 0.3757, 0, 0.4471], ["Ge", "4i", 0.4791, 0, 0.7692]], "relaxed_in": "r²SCAN", "starting_structure": "a calculated one from the Alexandria database"}, "values": {"sites": {"Sc1": {"Vzz_1e21_V_per_m2": 1.58, "asymmetry": 0.05, "Vzz_axis": "towards a neighbouring Pd", "isotope": "45Sc", "quadrupole_coupling_size_MHz": 8.41, "highest_NQR_line_MHz": 1.8}, "Sc2": {"Vzz_1e21_V_per_m2": -1.09, "asymmetry": 0.32, "Vzz_axis": "at 88° to its shortest bond (to Ge)", "isotope": "45Sc", "quadrupole_coupling_size_MHz": 5.81, "highest_NQR_line_MHz": 1.23}, "Sc3": {"Vzz_1e21_V_per_m2": -1.43, "asymmetry": 0.02, "Vzz_axis": "towards a neighbouring Ge", "isotope": "45Sc", "quadrupole_coupling_size_MHz": 7.63, "highest_NQR_line_MHz": 1.63}, "Pd": {"Vzz_1e21_V_per_m2": 4.54, "asymmetry": 0.32, "isotope": "105Pd", "quadrupole_coupling_size_MHz": 72.4, "highest_NQR_line_MHz": 21.3}, "Ge1": {"Vzz_1e21_V_per_m2": -7.81, "asymmetry": 0.48, "isotope": "73Ge", "quadrupole_coupling_size_MHz": 37.0, "highest_NQR_line_MHz": 6.05}, "Ge2": {"Vzz_1e21_V_per_m2": -5.77, "asymmetry": 0.81, "isotope": "73Ge", "quadrupole_coupling_size_MHz": 27.4, "highest_NQR_line_MHz": 4.3}, "Ge3": {"Vzz_1e21_V_per_m2": 9.06, "asymmetry": 0.49, "isotope": "73Ge", "quadrupole_coupling_size_MHz": 42.9, "highest_NQR_line_MHz": 7.01}}}, "ground_state": {"method": "r²SCAN", "program": "our DFT code", "energy_above_hull_meV_per_atom": 11, "magnetic_order": "none"}, "notes_on_the_results": {"notes": ["At Pd, Ge1, Ge2 and Ge3, a coarser mesh of k-points may change the gradient by up to a quarter, or by 0.04 × 10²¹ V/m² where it is small.", "Where the asymmetry is near 1, Vzz's sign and axis say little."]}, "run_times": {"this_property": ["Our DFT code, r²SCAN single point with electric field gradients, 2 runs (14 atoms): 25 s (400 k-points) and 30 s (800 k-points) on 16 vCPUs (AMD EPYC)."]}}